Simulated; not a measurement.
{"formula": "Cu2ZnGeSe4", "space_group": "I-42m", "property": "a U for most anions' p and metals' d shells, and the gap", "method": {"name": "ACBN0, starting from the crystal as relaxed in r²SCAN", "program": "Octopus 16.4; Quantum ESPRESSO 7.5", "run_in": "PBEsol+U by ACBN0", "as_run": ["Octopus calculated a U, less its J, for each shell below, from its own orbitals and occupations by ACBN0, self-consistently in PBEsol, without spin or spin–orbit coupling and with no atom moved."], "by_quantity": ["band gap: PBEsol with ACBN0's U's"], "in_general": "ACBN0 gives most anions' p shells and most metals' filled or filling d shells a U, from their Hartree–Fock energy, self-consistently in PBEsol without spin–orbit coupling. Its orbitals aren't orthogonalised, which can change gaps by 1 eV. A magnet starts from its ground state's order, and its orbitals' states aren't searched. On 67 crystals, four magnetic, our tests missed measured gaps by 0.5 eV on average, and by up to 2.4. Octopus calculates the U's and the bands, and Quantum ESPRESSO checks the gap with the same U's. Our own scripts read the gaps from them."}, "notes": ["Octopus calculated a U, less its J, for each shell below, from its own orbitals and occupations by ACBN0, self-consistently in PBEsol, without spin or spin–orbit coupling and with no atom moved.", "The band edges were sought on the k-mesh, and at the ground state's own edges and nearest valleys."], "values": {"band_gap_by_ACBN0_in_eV": 0.28, "mean_U_of_the_most_electronegative_anion's_p_shell_by_ACBN0_in_eV": 2.3}, "structure": {"cell": {"a": 5.58, "c": 11.187}, "sites": [["Cu", "4d", 0, 0.5, 0.25], ["Zn", "2a", 0, 0, 0], ["Ge", "2b", 0, 0, 0.5], ["Se", "8i", 0.2451, 0.2451, 0.3709]], "relaxed_in": "r²SCAN", "starting_structure": "a calculated one from the Materials Project"}, "notes_on_the_results": {"notes": ["Hubbard U: Cu 3d 5.45, Ge 3d 20.74, Zn 3d 10.71 and Se 4p 2.26 eV. No other shell gets one. A state counts towards a U by its share on that shell, so the U is smaller, often by half, where the shell's band mixes with another.", "Band gap: those U's give 0.28 eV (Quantum ESPRESSO, which checks it, gives 0.30 eV). It is direct. In plain PBEsol, on the same structure, there is no gap."]}, "run_times": {"this_calculation": ["Octopus, PBEsol ACBN0 self-consistent DFT+U ground state with a second run without U (8 atoms, 32 k-points, 40×34×40 real-space grid): 22 min on 16 vCPUs (AMD EPYC)."]}}